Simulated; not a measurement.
{"formula": "Y2InAl", "space_group": "P4/mmm", "property": "relaxed structure and formation energy", "method": {"name": "r²SCAN", "program": "dft", "known_error": "On alloys and other crystals with few anions or none in our tests, it missed measured formation enthalpies by 0.05 eV per atom and volumes by 1.5% on average. Its competing phases and elements may have used any of our builds. Put on one zero, their energies agreed within 0.13 meV per atom in nine of ten, but about one magnetic run in fifty ended in another state."}, "notes": ["A learned potential took the relaxation's first steps, and DFT finished it. No distortion of lower symmetry was looked for, except any that an order of spins or orbitals brings, so the crystal may be unstable against one.", "The hull is built from a list of measured and predicted phases of these elements, in the same method. Most of those were relaxed by a learned potential and then loosely by DFT, which in a few left the potential's cell as it was.", "In our tests the cohesive energies of 22 transition metals missed by 0.4 eV per atom on average, and a compound carries its elements' errors in proportion.", "The states at the Fermi level are averaged over about 0.1 eV.", "The formation energy is relative to hcp Y (ferromagnetic in r²SCAN, unlike the real metal; the moments lower that metal by about 40 meV per Y atom), tetragonal In and fcc Al."], "values": {"formation_energy_eV_per_atom": -0.512, "energy_above_hull_meV_per_atom": 75, "cohesive_energy_eV_per_atom": 4.07, "band_gap_eV": 0.0, "states_at_fermi_level_per_eV_per_atom": 0.41, "unenhanced_sommerfeld_coefficient_mJ_per_K2_per_mol_of_atoms": 0.98, "density_g_per_cm3": 5.32, "volume_Å3_per_atom": 24.96, "magnetic_order": "none", "dimensions_of_bonding": 3, "is_polar": false, "nearest_neighbours_Å": {"Y–Al": 3.15, "Y–In": 3.23}, "neighbours": {"Y": "4 Al at 3.15 Å, 4 In at 3.23 Å and 5 Y (1 at 3.59 and 4 at 3.66 Å)", "In": "8 Y at 3.23 Å and 4 In at 3.66 Å", "Al": "8 Y at 3.15 Å [cube]"}, "shortest_distances_of_other_pairs_Å": {"Al–Al": 3.66, "In–Al": 3.73}, "lowest_mixture_of_other_formulas": [{"formula": "Y3In2", "space_group": "I4/mcm", "share_of_atoms": 0.625, "formation_energy_eV_per_atom": -0.592, "structure_is_by_analogy": true}, {"formula": "YAl2", "space_group": "Fd-3m", "share_of_atoms": 0.375, "formation_energy_eV_per_atom": -0.581, "structure_is_from": "the Materials Project"}], "energy_above_that_mixture_meV_per_atom": 75}, "structure": {"cell": {"a": 3.658, "c": 7.46}, "sites": [["Y", "2g", 0, 0, 0.2597], ["In", "1c", 0.5, 0.5, 0], ["Al", "1d", 0.5, 0.5, 0.5]], "relaxed_in": "r²SCAN", "before_relaxation": {"source": "a calculated one from the Alexandria database", "space_group": "P4/mmm", "cell": {"a": 3.657, "c": 7.51}, "sites": [["Y", "2g", 0, 0, 0.261], ["In", "1c", 0.5, 0.5, 0], ["Al", "1d", 0.5, 0.5, 0.5]]}}, "notes_on_the_results": {"notes": ["Another structure of this formula, one built by analogy with a form of Pm₂InAl, in space group Fm-3m, lies 9 meV per atom above the crystal.", "No lower state came from starting with parallel spins."]}, "run_times": {"relaxation_and_ground_state": ["The learned potential PET-MAD, first guess at the structure, which DFT may not use (4 atoms): 13 s on 4 vCPUs (AMD EPYC).", "r²SCAN single point, 4 runs (4 atoms): from 5 s (294 k-points, light settings) to 9 s (100 k-points, spin-polarised) on 4 vCPUs (AMD EPYC), summing to 28 s.", "r²SCAN relaxation (4 atoms, 384 k-points, 5 steps): 11 s on 4 vCPUs (AMD EPYC).", "r²SCAN relaxation (4 atoms, 2,028 k-points, 6 steps): 9 s on 16 vCPUs (AMD EPYC).", "r²SCAN single point with band energies (4 atoms, 432 k-points, bands at 205 k-points): 9 s on 4 vCPUs (AMD EPYC).", "Together these used 6.5 vCPU-minutes."]}}